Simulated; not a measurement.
{"formula": "Zr2MnNi2", "space_group": "Immm", "property": "magnetocrystalline anisotropy and orbital moments", "method": {"name": "r²SCAN with spin–orbit coupling, in the projected form, by second variation, summed by tetrahedra", "program": "dft", "known_error": "On 20 ferromagnetic metals in our tests, given their measured structures and orders, it had the measured easy direction for 16 and the anisotropy constant within a factor of two for 10, but another order can reverse its sign. r²SCAN has no unique form for spins that can tilt. On 60 random magnets with small cells, in the DFT code but with smearing, older PAW data and coarser k-meshes, the spin–orbit part in its multicollinear form, which we trust less, differed from the projected form's by a median of 21%, and had the other sign for 6. In the projected form, second variation came within 10% of self-consistent runs for 56 of the 58 of those that had both."}, "notes": ["The anisotropy is for 0 K, and includes the dipolar energy. We haven't tested the orbital moments against measurements.", "The remaining notes are on the crystal's structure and ground state.", "r²SCAN can give a metal moments that are too large, or that the real one lacks, and can choose the wrong order."], "values": {"anisotropy_constant_MJ_per_m3": 0.9, "anisotropy_energy_meV_per_magnetic_atom": 0.45, "easy_axis": "c", "hard_axis": "a", "direction_is_clear_of_the_k_point_error": true, "orbital_moments_μB": {"spins along c": {"Zr": -0.007, "Mn": 0.012, "Ni": 0.026}, "spins along b": {"Zr": -0.002, "Mn": 0.011, "Ni": 0.026}}}, "structure": {"cell": {"a": 4.049, "b": 5.155, "c": 7.732}, "sites": [["Zr", "4i", 0, 0, 0.2962], ["Mn", "2b", 0, 0.5, 0.5], ["Ni", "4g", 0, 0.2664, 0]], "relaxed_in": "r²SCAN", "starting_structure": "a calculated one from the Alexandria database"}, "ground_state": {"method": "r²SCAN", "program": "dft", "energy_above_hull_meV_per_atom": 32, "magnetic_order": "antiferromagnetic"}, "notes_on_the_results": {"notes": ["In the calculated order, spins are parallel out to 4.05 Å, and opposed in all of the Mn–Mn pairs at 5.07 Å and in none at 5.16 Å. The real crystal's pattern can be another.", "Spin–orbit coupling is added to the collinear state by second variation. In r²SCAN the spin moments within atomic spheres are Zr ±0.06, Mn ±3.45, Ni ±0.42 μB. The magnetic atoms are taken to be those of Mn.", "The easiest direction is c. Spins along b cost 0.45 meV per magnetic atom more, and along a, the hardest, 0.87. The barrier between the first two is K = 0.90 MJ/m³, to within about 0.01 from the k-points and how they are summed.", "In meV per magnetic atom, the energy along b less that along c is made of +0.50 from spin–orbit coupling in second variation with smearing, +0.01 from removing the smearing and −0.06 from the dipolar fields between the atoms (without a sample's shape). Half the change in each element's spin–orbit energy is Zr +0.11, Mn +0.15, Ni +0.23. That splits what two elements cause together equally between them, and would add up to the first part if second order were exact.", "Orbital moments are means over a site's atoms, projected on orthogonalised (Löwdin) atomic orbitals, in second variation, and positive where parallel to the atom's spin.", "The dipolar part is summed over the spin density of the run without spin–orbit coupling. It leaves out each atom's field on itself, taking an atom to be all the points that lie nearest to it.", "In its projected form, r²SCAN sees the spin density only along the direction that is being tested, so a tilt of the spins away from that direction has no exchange field.", "The finest k-mesh has 2,520 points. The directions' energies are summed on it by tetrahedra, which have no smearing but converge more slowly with the k-mesh. The density, the spin and orbital moments and the elements' shares have a Gaussian smearing of 0.1 eV. The PAW data and the cutoff, of 528 eV, are the defaults of the DFT code."]}, "run_times": {"this_property": ["r²SCAN single point (10 atoms, 315 k-points, spin-polarised): 26 s on 4 vCPUs (Intel Xeon).", "NumPy and SciPy, dipolar sum over the spin density: 6 s on 4 vCPUs (Intel Xeon).", "r²SCAN single point with force-theorem magnetic anisotropy, continued from the converged state (10 atoms, 315 k-points, 2,520-point k-mesh for the non-self-consistent bands, spin-polarised): 9.1 min on 4 vCPUs (Intel Xeon).", "Together these used 39 vCPU-minutes."]}}